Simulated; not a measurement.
{"formula": "ScZn8", "space_group": "I4/mmm", "property": "electric field gradients and quadrupole couplings", "method": {"name": "r²SCAN", "program": "dft", "known_error": "In our tests on 74 crystals, 83 quadrupole couplings of various elements lay typically 10% from the measured ones, and within 25% four times in five, though small ones can be far off."}, "notes": ["The gradients are for atoms at rest. Vzz is the tensor's principal value of largest size. A coupling is the size of eQVzz/h, for the isotope's tabulated quadrupole moment Q (Stone, IAEA, INDC(NDS)-0833, 2021). A site's number counts its element's sites in the structure's order."], "caution": "Some of these results are doubtful; see the notes after them.", "structure": {"cell": {"a": 8.23, "c": 4.004}, "sites": [["Sc", "2a", 0, 0, 0], ["Zn", "8h", 0.3249, 0.3249, 0], ["Zn", "8i", 0.3416, 0, 0]], "relaxed_in": "r²SCAN", "starting_structure": "a calculated one from the Alexandria database"}, "values": {"sites": {"Sc": {"Vzz_1e21_V_per_m2": -0.25, "asymmetry": 0.0, "Vzz_axis": "along c", "isotope": "45Sc", "quadrupole_coupling_size_MHz": 1.32, "highest_NQR_line_MHz": 0.283}, "Zn1": {"Vzz_1e21_V_per_m2": 2.16, "asymmetry": 0.07, "isotope": "67Zn", "quadrupole_coupling_size_MHz": 6.37, "highest_NQR_line_MHz": 1.91}, "Zn2": {"Vzz_1e21_V_per_m2": -2.26, "asymmetry": 0.66, "isotope": "67Zn", "quadrupole_coupling_size_MHz": 6.68, "highest_NQR_line_MHz": 1.87}}}, "ground_state": {"method": "r²SCAN", "program": "dft", "energy_above_hull_meV_per_atom": 89, "magnetic_order": "none"}, "notes_on_the_results": {"notes": ["At Zn1 and Zn2, a coarser mesh of k-points may change the gradient by up to a quarter, or by 0.04 × 10²¹ V/m² where it is small."]}, "run_times": {"this_property": ["r²SCAN single point with electric field gradients (9 atoms, 2,880 k-points): 14 s on 16 vCPUs (AMD EPYC).", "r²SCAN single point with electric field gradients (9 atoms, 1,536 k-points): 34 s on 4 vCPUs (AMD EPYC).", "Together these used 6.0 vCPU-minutes."]}}